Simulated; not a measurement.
{"formula": "BiSbTeSe2", "space_group": "R3m", "property": "dielectric response", "method": {"name": "r²SCAN perturbation theory for the field, and r²SCAN+rVV10 finite displacements for the vibrations, at 0 K", "program": "dft", "known_error": "In our tests of r²SCAN on salts of Pb or Bi, without spin–orbit coupling, the static permittivity was typically 17% from the measured one and up to 68% (12 crystals), and the electronic permittivity was typically 26% too low where it was over 10 (6 crystals)."}, "notes": ["r²SCAN can greatly overstate the polar distortion of a salt of Pb or Bi, and the frequencies and the static permittivity may then be well off.", "The indices and the reflectance, at normal incidence, hold well below the gap and above the vibrations, and the polarisability is by Clausius and Mossotti's relation. A single permittivity is a mean over directions, and the single index and the reflectance follow from the mean electronic permittivity. The principal indices are listed lowest first, and the birefringence is their spread.", "Tensors have x along a and y in the plane of a and b, and a Born tensor is that of the atom at its site's listed position, with a row for each direction of the field. An element's sites are numbered in the structure's order.", "The listed frequencies are harmonic, at Γ and transverse, with each degenerate set given once. Stability away from Γ wasn't calculated.", "The static permittivity is for a cell that keeps its shape, so it leaves out any part from a piezoelectric strain.", "The remaining notes are on the crystal's structure and ground state.", "Without spin–orbit coupling, the gap in r²SCAN+rVV10 of a compound of Pb, Bi or Po can be far wider than the real one, as it is in PbTe and Bi₂Te₃.", "With spin–orbit coupling a gap in r²SCAN+rVV10 is usually too narrow, so it needn't be nearer the real one than the gap without."], "caution": "Some of these results are doubtful; see the notes after them.", "structure": {"cell": {"a": 4.174, "c": 29.811}, "sites": [["Bi", "3a", 0, 0, 0], ["Sb", "3a", 0, 0, 0.2084], ["Te", "3a", 0, 0, 0.817], ["Se", "3a", 0, 0, 0.3854], ["Se", "3a", 0, 0, 0.6035]], "relaxed_in": "r²SCAN+rVV10", "starting_structure": "a calculated one, made by putting other elements into a structure from the Materials Project or the Crystallography Open Database and relaxing it with the learned potential PET-OMat"}, "values": {"static_permittivity": 76.5, "electronic_permittivity": 21.1, "ionic_permittivity": 55.5, "refractive_index": 4.59, "principal_refractive_indices": [3.811, 4.936, 4.936], "birefringence": 1.126, "reflectance_below_the_gap": 0.413, "electronic_polarisability_Å3_per_formula_unit": 31.1, "static_permittivity_tensor": [[105, 0, 0], [0, 105, 0], [0, 0, 18.9]], "electronic_permittivity_tensor": [[24.4, 0, 0], [0, 24.4, 0], [0, 0, 14.5]], "born_charges_e": [{"site": "Bi", "mean": 5.91, "tensor": [[7.41, 0, 0], [0, 7.41, 0], [0, 0, 2.91]]}, {"site": "Sb", "mean": 5.13, "tensor": [[6.48, 0, 0], [0, 6.48, 0], [0, 0, 2.44]]}, {"site": "Te", "mean": -2.22, "tensor": [[-3.24, 0, 0], [0, -3.24, 0], [0, 0, -0.19]]}, {"site": "Se1", "mean": -3.83, "tensor": [[-4.94, 0, 0], [0, -4.94, 0], [0, 0, -1.63]]}, {"site": "Se2", "mean": -4.99, "tensor": [[-5.72, 0, 0], [0, -5.72, 0], [0, 0, -3.54]]}], "infrared_active_frequencies_cm-1": [42, 71, 76, 123, 134, 142, 165, 187], "permittivity_that_each_adds": [0.02, 0.15, 53.9, 0.03, 0.1, 0.85, 0.42, 0.05], "other_optical_frequencies_cm-1": [], "highest_polar_longitudinal_frequency_cm-1": 189}, "measured": ["Measured on BiSbTeSe2 (alloy, R-3m): electronic permittivity 35 (in the basal plane, infrared reflectance and interference fringes).", "Measured: highest zone-centre phonon 186.6 cm⁻¹ (5 K, polarised Raman scattering).", "Measured on BiSbTeSe2 (alloy, R-3m): static permittivity 200 (in the basal plane, Drude-Lorentz fit of far-infrared reflectivity)."], "ground_state": {"method": "r²SCAN+rVV10", "program": "dft", "energy_above_hull_meV_per_atom": 0, "magnetic_order": "none"}, "notes_on_the_results": {"notes": ["The least direct gap is only 0.58 eV in r²SCAN+rVV10, whose gaps are usually too narrow, and spin–orbit coupling is left out, so the electronic permittivity and the figures that follow from it may be far off.", "Of the 55.5 that the ions add to the mean permittivity, 53.9 comes from the vibration at 75 cm⁻¹ (kinetic energy 54% Se, 25% Sb and 17% Bi). The lowest vibration that adds 0.1 or more is at 71 cm⁻¹ (34% Te, 29% Bi, 22% Sb and 15% Se), and adds 0.15. The polar vibrations' mean frequency, weighted by what each adds and taken over inverse squares, is 76 cm⁻¹.", "The lowest optical vibration's kinetic energy is 41% Bi, 30% Sb and 23% Te, and the highest one's 50% Sb, 31% Te and 14% Se.", "Spin–orbit coupling closes the gap in r²SCAN+rVV10, so these values, which leave it out, may be far off."]}, "run_times": {"this_property": ["r²SCAN+rVV10 finite-difference Γ-point phonons with their ground state (5 atoms, 338 k-points): 49 s on 16 vCPUs (Intel Xeon).", "r²SCAN DFPT permittivity and Born charges with their ground state (5 atoms, 338 k-points, 1,352-point k-mesh for the density and further k-points of its own for the field's response): 99 s on 16 vCPUs (Intel Xeon).", "Together these used 39 vCPU-minutes."]}}